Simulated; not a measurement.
{"formula": "SrCu4Ge2", "space_group": "Cmmm", "property": "plasma frequency and Fermi velocity", "method": {"name": "r²SCAN", "program": "The DFT code and BoltzTraP2 26.3.1", "known_error": "In our tests on 28 metals, its plasma frequencies missed the measured ones by 13% in the median and were mostly too high, most of all in the magnets Fe and FeSn, at 1.7 and 2.6 times the measured."}, "notes": ["BoltzTraP2 interpolated the bands from 736 irreducible k-points. The sums over the Fermi surface are at 300 K, without spin–orbit coupling. The plasma frequency is Drude's, unscreened. All electrons are taken to have one mean free path λ, which isn't calculated. Correlations that make electrons heavier are left out."], "structure": {"cell": {"a": 4.174, "b": 13.263, "c": 4.203}, "sites": [["Sr", "2a", 0, 0, 0], ["Cu", "4i", 0, 0.3044, 0], ["Cu", "4j", 0, 0.1953, 0.5], ["Ge", "4j", 0, 0.3961, 0.5]], "relaxed_in": "r²SCAN", "starting_structure": "a calculated one from the Alexandria database"}, "values": {"plasma_frequency_eV": 6.09, "rms_fermi_velocity_1e5_m_per_s": 8.57, "resistivity_times_mean_free_path_1e-16_ohm_m2": 11.8, "lowest_plasma_frequency_eV": 5.6, "highest_plasma_frequency_eV": 6.53, "resistivity_times_mean_free_path_along_best_axis_1e-16_ohm_m2": 11.1, "resistivity_times_mean_free_path_along_worst_axis_1e-16_ohm_m2": 13.1}, "ground_state": {"method": "r²SCAN", "program": "dft", "energy_above_hull_meV_per_atom": 64, "magnetic_order": "none"}, "notes_on_the_results": {"notes": ["The plasma frequency is 6.53 eV along b, 6.09 along a and 5.60 along c, with a root mean square of 6.09. On their own k-mesh, these sums have 0.32 states per eV and atom at the Fermi level.", "The resistivity times λ is 11.1 × 10⁻¹⁶ Ω m² along a, 11.3 along b and 13.1 along c, with a harmonic mean of 11.8."]}, "run_times": {"this_property": ["r²SCAN single point with band energies (7 atoms, 400 k-points, bands at 122 k-points): 21 s on 4 vCPUs (AMD EPYC).", "r²SCAN single point with band energies, 4 runs (7 atoms, 400 k-points): from 8 s (bands at 302 k-points) to 13 s (bands at 320 k-points) on 16 vCPUs (AMD EPYC), summing to 47 s.", "BoltzTraP2, band interpolation and Boltzmann transport, 3 runs (7 atoms, 5 bands): from 10 s (122 irreducible k-points) to 16 s (736 irreducible k-points) on 4 vCPUs (AMD EPYC), summing to 36 s.", "Together these used 16 vCPU-minutes."]}}